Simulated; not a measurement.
{"series": "the step Si–Si + H₂ → Si–H + H–Si, at the O vacancy of amorphous SiO₂ in a stack of amorphous La₂O₃ on amorphous SiO₂, by its depth at interface 1, amorphous La₂O₃ under amorphous SiO₂", "what_changes": "its depth, and with it the local bonds and strain, which differ from site to site", "about": "These values are gathered from the members' own records, and the series may have further members that aren't given here. A pair of members is compared in the methods that have both. The methods disagree on it if two put it in opposite orders, each by more than any stated margin, and it's otherwise too close to tell if one is within that margin. Signs are counted likewise. A percentage is null where the mean size is within the margin. Agreement between methods doesn't show that they're right.", "quantities": [{"quantity": "the barrier from the start, in eV", "methods_and_checks": ["Plane-wave PAW DFT, with waves that fade out about a cutoff of 510 eV and end at 561, the one k-point (¼, ¼, ¼) and 0.01 eV of Gaussian smearing. A learned potential proposed each route, and r²SCAN and HSE06 each relaxed its ends and its elastic band, unless a member's note says otherwise. The other hybrids are single points on HSE06's path, and the other functionals on r²SCAN's. Each member has its own lowest route, so the partner atoms can differ, as well as what the series changes. A route has a start and an end. Each is this route's own local minimum, with the reactants or the products side by side, and their lowest form can lie well under it. A site alone was relaxed once from the clean stack's structure, with no search for lower forms. Against 10 measured activation energies of H₂'s reaction with dangling bonds and of the H's loss, with zero-point terms, HSE06 was 0.35 eV off on average (16% of their size). That missed our marks, but beat predicting no change between like cases. The others' mean misses were: HISS 0.36 eV (17%), r²SCAN 0.39 eV (18%). At the Si and Ge of a channel, its barriers counted from H₂ in the gas were on average 0.33 eV too low (21%), and its energies to free an H atom 0.48 eV too high (18%). Some of the measured barriers count from H₂ dissolved in the oxide, which could move that first error by 0.1 eV (6%) either way. Those are all in Si, SiGe, SiC or SiO₂, and no other material's, passivant's or step's energy was checked."], "members": [{"member": "at a depth of 1.2 Å (O38, which was bonded to four O)", "note": "In HSE06 and r²SCAN an atom over 5 Å away moves by over 0.4 Å between the ends, so the energies may include a change in the stack itself. The two paths differ in whether La8–O81, La19–O168, La16–O87 and La19–O177 change, so some of the functionals' spread may come from that.", "HSE06": 2.2, "HISS": 2.31, "r²SCAN": 2.17, "r²SCAN+rVV10": 2.18, "RPBE": 2.22}, {"member": "at a depth of 5.9 Å (O179, which was bonded to four O)", "HSE06": 1.99, "HISS": 2.1, "r²SCAN": 1.95, "r²SCAN+rVV10": 1.96, "RPBE": 2.05}], "agreement": {"margin": 0.05, "all methods": {"on_each_member's_sign": {"agree": 2, "disagree": 0}, "on_each_pair's_order": {"agree": 1, "disagree": 0}}, "HISS against HSE06": {"on_each_member's_sign": {"agree": 2, "disagree": 0}, "on_each_pair's_order": {"agree": 1, "disagree": 0}, "mean_difference": 0.11, "mean_absolute_difference_as_percent_of_the_mean_size": 5.3, "mean_absolute_difference_in_changes_between_members_as_percent_of_their_mean_size": 0.0}, "r²SCAN against HSE06": {"on_each_member's_sign": {"agree": 2, "disagree": 0}, "on_each_pair's_order": {"agree": 1, "disagree": 0}, "mean_difference": -0.035, "mean_absolute_difference_as_percent_of_the_mean_size": 1.7, "mean_absolute_difference_in_changes_between_members_as_percent_of_their_mean_size": 4.8}, "r²SCAN+rVV10 against HSE06": {"on_each_member's_sign": {"agree": 2, "disagree": 0}, "on_each_pair's_order": {"agree": 1, "disagree": 0}, "mean_difference": -0.025, "mean_absolute_difference_as_percent_of_the_mean_size": 1.2, "mean_absolute_difference_in_changes_between_members_as_percent_of_their_mean_size": 4.8}, "RPBE against HSE06": {"on_each_member's_sign": {"agree": 2, "disagree": 0}, "on_each_pair's_order": {"agree": 1, "disagree": 0}, "mean_difference": 0.04, "mean_absolute_difference_as_percent_of_the_mean_size": 1.9, "mean_absolute_difference_in_changes_between_members_as_percent_of_their_mean_size": 19.0}}}, {"quantity": "the reverse barrier, in eV", "methods_and_checks": ["Plane-wave PAW DFT, with waves that fade out about a cutoff of 510 eV and end at 561, the one k-point (¼, ¼, ¼) and 0.01 eV of Gaussian smearing. A learned potential proposed each route, and r²SCAN and HSE06 each relaxed its ends and its elastic band, unless a member's note says otherwise. The other hybrids are single points on HSE06's path, and the other functionals on r²SCAN's. Each member has its own lowest route, so the partner atoms can differ, as well as what the series changes. A route has a start and an end. Each is this route's own local minimum, with the reactants or the products side by side, and their lowest form can lie well under it. A site alone was relaxed once from the clean stack's structure, with no search for lower forms. Against 10 measured activation energies of H₂'s reaction with dangling bonds and of the H's loss, with zero-point terms, HSE06 was 0.35 eV off on average (16% of their size). That missed our marks, but beat predicting no change between like cases. The others' mean misses were: HISS 0.36 eV (17%), r²SCAN 0.39 eV (18%). At the Si and Ge of a channel, its barriers counted from H₂ in the gas were on average 0.33 eV too low (21%), and its energies to free an H atom 0.48 eV too high (18%). Some of the measured barriers count from H₂ dissolved in the oxide, which could move that first error by 0.1 eV (6%) either way. Those are all in Si, SiGe, SiC or SiO₂, and no other material's, passivant's or step's energy was checked."], "members": [{"member": "at a depth of 1.2 Å (O38, which was bonded to four O)", "note": "In HSE06 and r²SCAN an atom over 5 Å away moves by over 0.4 Å between the ends, so the energies may include a change in the stack itself. The two paths differ in whether La8–O81, La19–O168, La16–O87 and La19–O177 change, so some of the functionals' spread may come from that.", "HSE06": 2.67, "HISS": 2.96, "r²SCAN": 2.56, "r²SCAN+rVV10": 2.55, "RPBE": 2.2}, {"member": "at a depth of 5.9 Å (O179, which was bonded to four O)", "HSE06": 2.59, "HISS": 2.81, "r²SCAN": 2.62, "r²SCAN+rVV10": 2.61, "RPBE": 2.5}], "agreement": {"margin": 0.05, "all methods": {"on_each_member's_sign": {"agree": 2, "disagree": 0}, "on_each_pair's_order": {"agree": 0, "disagree": 1}}, "HISS against HSE06": {"on_each_member's_sign": {"agree": 2, "disagree": 0}, "on_each_pair's_order": {"agree": 1, "disagree": 0}, "mean_difference": 0.255, "mean_absolute_difference_as_percent_of_the_mean_size": 9.7, "mean_absolute_difference_in_changes_between_members_as_percent_of_their_mean_size": 87.5}, "r²SCAN against HSE06": {"on_each_member's_sign": {"agree": 2, "disagree": 0}, "on_each_pair's_order": {"agree": 0, "disagree": 1}, "mean_difference": -0.04, "mean_absolute_difference_as_percent_of_the_mean_size": 2.7, "mean_absolute_difference_in_changes_between_members_as_percent_of_their_mean_size": 175.0}, "r²SCAN+rVV10 against HSE06": {"on_each_member's_sign": {"agree": 2, "disagree": 0}, "on_each_pair's_order": {"agree": 0, "disagree": 1}, "mean_difference": -0.05, "mean_absolute_difference_as_percent_of_the_mean_size": 2.7, "mean_absolute_difference_in_changes_between_members_as_percent_of_their_mean_size": 175.0}, "RPBE against HSE06": {"on_each_member's_sign": {"agree": 2, "disagree": 0}, "on_each_pair's_order": {"agree": 0, "disagree": 1}, "mean_difference": -0.28, "mean_absolute_difference_as_percent_of_the_mean_size": 10.6, "mean_absolute_difference_in_changes_between_members_as_percent_of_their_mean_size": 475.0}}}, {"quantity": "the reaction energy, in eV", "methods_and_checks": ["Plane-wave PAW DFT, with waves that fade out about a cutoff of 510 eV and end at 561, the one k-point (¼, ¼, ¼) and 0.01 eV of Gaussian smearing. A learned potential proposed each route, and r²SCAN and HSE06 each relaxed its ends and its elastic band, unless a member's note says otherwise. The other hybrids are single points on HSE06's path, and the other functionals on r²SCAN's. Each member has its own lowest route, so the partner atoms can differ, as well as what the series changes. A route has a start and an end. Each is this route's own local minimum, with the reactants or the products side by side, and their lowest form can lie well under it. A site alone was relaxed once from the clean stack's structure, with no search for lower forms. Against 10 measured activation energies of H₂'s reaction with dangling bonds and of the H's loss, with zero-point terms, HSE06 was 0.35 eV off on average (16% of their size). That missed our marks, but beat predicting no change between like cases. The others' mean misses were: HISS 0.36 eV (17%), r²SCAN 0.39 eV (18%). At the Si and Ge of a channel, its barriers counted from H₂ in the gas were on average 0.33 eV too low (21%), and its energies to free an H atom 0.48 eV too high (18%). Some of the measured barriers count from H₂ dissolved in the oxide, which could move that first error by 0.1 eV (6%) either way. Those are all in Si, SiGe, SiC or SiO₂, and no other material's, passivant's or step's energy was checked."], "members": [{"member": "at a depth of 1.2 Å (O38, which was bonded to four O)", "note": "In HSE06 and r²SCAN an atom over 5 Å away moves by over 0.4 Å between the ends, so the energies may include a change in the stack itself. The two paths differ in whether La8–O81, La19–O168, La16–O87 and La19–O177 change, so some of the functionals' spread may come from that.", "HSE06": -0.47, "HISS": -0.65, "r²SCAN": -0.39, "r²SCAN+rVV10": -0.37, "RPBE": 0.03}, {"member": "at a depth of 5.9 Å (O179, which was bonded to four O)", "HSE06": -0.6, "HISS": -0.71, "r²SCAN": -0.67, "r²SCAN+rVV10": -0.66, "RPBE": -0.46}], "agreement": {"margin": 0.05, "all methods": {"on_each_member's_sign": {"agree": 1, "disagree": 0, "too_close_to_tell": 1}, "on_each_pair's_order": {"agree": 1, "disagree": 0}}, "HISS against HSE06": {"on_each_member's_sign": {"agree": 2, "disagree": 0}, "on_each_pair's_order": {"agree": 1, "disagree": 0}, "mean_difference": -0.145, "mean_absolute_difference_as_percent_of_the_mean_size": 27.1, "mean_absolute_difference_in_changes_between_members_as_percent_of_their_mean_size": 53.8}, "r²SCAN against HSE06": {"on_each_member's_sign": {"agree": 2, "disagree": 0}, "on_each_pair's_order": {"agree": 1, "disagree": 0}, "mean_difference": 0.005, "mean_absolute_difference_as_percent_of_the_mean_size": 14.0, "mean_absolute_difference_in_changes_between_members_as_percent_of_their_mean_size": 115.4}, "r²SCAN+rVV10 against HSE06": {"on_each_member's_sign": {"agree": 2, "disagree": 0}, "on_each_pair's_order": {"agree": 1, "disagree": 0}, "mean_difference": 0.02, "mean_absolute_difference_as_percent_of_the_mean_size": 15.0, "mean_absolute_difference_in_changes_between_members_as_percent_of_their_mean_size": 123.1}, "RPBE against HSE06": {"on_each_member's_sign": {"agree": 1, "disagree": 0, "too_close_to_tell": 1}, "on_each_pair's_order": {"agree": 1, "disagree": 0}, "mean_difference": 0.32, "mean_absolute_difference_as_percent_of_the_mean_size": 59.8, "mean_absolute_difference_in_changes_between_members_as_percent_of_their_mean_size": 276.9}}}, {"quantity": "the top's height over the separated reactants, with the site neutral, any molecule in the gas and any carrier at the band edge of amorphous La₂O₃, in eV", "methods_and_checks": ["Plane-wave PAW DFT, with waves that fade out about a cutoff of 510 eV and end at 561, the one k-point (¼, ¼, ¼) and 0.01 eV of Gaussian smearing. A learned potential proposed each route, and r²SCAN and HSE06 each relaxed its ends and its elastic band, unless a member's note says otherwise. The other hybrids are single points on HSE06's path, and the other functionals on r²SCAN's. Each member has its own lowest route, so the partner atoms can differ, as well as what the series changes. A route has a start and an end. Each is this route's own local minimum, with the reactants or the products side by side, and their lowest form can lie well under it. A site alone was relaxed once from the clean stack's structure, with no search for lower forms. Against 10 measured activation energies of H₂'s reaction with dangling bonds and of the H's loss, with zero-point terms, HSE06 was 0.35 eV off on average (16% of their size). That missed our marks, but beat predicting no change between like cases. The others' mean misses were: HISS 0.36 eV (17%), r²SCAN 0.39 eV (18%). At the Si and Ge of a channel, its barriers counted from H₂ in the gas were on average 0.33 eV too low (21%), and its energies to free an H atom 0.48 eV too high (18%). Some of the measured barriers count from H₂ dissolved in the oxide, which could move that first error by 0.1 eV (6%) either way. Those are all in Si, SiGe, SiC or SiO₂, and no other material's, passivant's or step's energy was checked."], "members": [{"member": "at a depth of 1.2 Å (O38, which was bonded to four O)", "note": "In HSE06 and r²SCAN an atom over 5 Å away moves by over 0.4 Å between the ends, so the energies may include a change in the stack itself. The two paths differ in whether La8–O81, La19–O168, La16–O87 and La19–O177 change, so some of the functionals' spread may come from that.", "HSE06": 2.3, "HISS": 2.4, "r²SCAN": 2.15, "r²SCAN+rVV10": 2.07, "RPBE": 2.38}, {"member": "at a depth of 5.9 Å (O179, which was bonded to four O)", "HSE06": 1.99, "HISS": 2.09, "r²SCAN": 1.9, "r²SCAN+rVV10": 1.81, "RPBE": 2.14}], "agreement": {"margin": 0.05, "all methods": {"on_each_member's_sign": {"agree": 2, "disagree": 0}, "on_each_pair's_order": {"agree": 1, "disagree": 0}}, "HISS against HSE06": {"on_each_member's_sign": {"agree": 2, "disagree": 0}, "on_each_pair's_order": {"agree": 1, "disagree": 0}, "mean_difference": 0.1, "mean_absolute_difference_as_percent_of_the_mean_size": 4.7, "mean_absolute_difference_in_changes_between_members_as_percent_of_their_mean_size": 0.0}, "r²SCAN against HSE06": {"on_each_member's_sign": {"agree": 2, "disagree": 0}, "on_each_pair's_order": {"agree": 1, "disagree": 0}, "mean_difference": -0.12, "mean_absolute_difference_as_percent_of_the_mean_size": 5.6, "mean_absolute_difference_in_changes_between_members_as_percent_of_their_mean_size": 19.4}, "r²SCAN+rVV10 against HSE06": {"on_each_member's_sign": {"agree": 2, "disagree": 0}, "on_each_pair's_order": {"agree": 1, "disagree": 0}, "mean_difference": -0.205, "mean_absolute_difference_as_percent_of_the_mean_size": 9.6, "mean_absolute_difference_in_changes_between_members_as_percent_of_their_mean_size": 16.1}, "RPBE against HSE06": {"on_each_member's_sign": {"agree": 2, "disagree": 0}, "on_each_pair's_order": {"agree": 1, "disagree": 0}, "mean_difference": 0.115, "mean_absolute_difference_as_percent_of_the_mean_size": 5.4, "mean_absolute_difference_in_changes_between_members_as_percent_of_their_mean_size": 22.6}}}]}